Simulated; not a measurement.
{"formula": "Cs3Pb2I2Br5", "space_group": "I4/mmm", "property": "relaxed structure and formation energy", "method": {"name": "r²SCAN+rVV10", "program": "dft"}, "notes": ["A learned potential took the relaxation's first steps, and DFT finished it. No distortion of lower symmetry was looked for, except any that an order of spins or orbitals brings, so the crystal may be unstable against one.", "The values with spin–orbit coupling rest on a further run, with no atom moved. All the others leave it out. In our tests on four compounds of Pb, formation energies lay 0.12 eV per atom below measured enthalpies on average without the coupling, and 0.03 below with it.", "The hull is built from a list of measured and predicted phases of these elements, in the same method. Most of those were relaxed by a learned potential and then loosely by DFT, which in a few left the potential's cell as it was.", "Without spin–orbit coupling, which lowers free atoms of Tl, Pb, Bi and Po, the cohesive energy is too high.", "A label such as Cs1 counts that element's sites, in the structure's order.", "The formation energy is relative to bcc Cs, fcc Pb, solid I₂ and solid Br₂.", "Our list of phases has no other structure of this formula, so none was compared.", "Without spin–orbit coupling, the gap in r²SCAN+rVV10 of a halide of Tl or Pb is typically about 10% too narrow.", "With spin–orbit coupling a gap in r²SCAN+rVV10 is usually too narrow, so it needn't be nearer the real one than the gap without."], "structure": {"cell": {"a": 5.866, "c": 30.45}, "sites": [["Cs", "2a", 0, 0, 0], ["Cs", "4e", 0, 0, 0.1738], ["Pb", "4e", 0, 0, 0.402], ["I", "4e", 0, 0, 0.2984], ["Br", "2b", 0, 0, 0.5], ["Br", "8g", 0, 0.5, 0.0917]], "relaxed_in": "r²SCAN+rVV10", "before_relaxation": {"source": "a calculated one from the Alexandria database", "space_group": "I4/mmm", "cell": {"a": 5.996, "c": 31.229}, "sites": [["Cs", "2a", 0, 0, 0], ["Cs", "4e", 0, 0, 0.1757], ["Pb", "4e", 0, 0, 0.4025], ["I", "4e", 0, 0, 0.3005], ["Br", "2b", 0, 0, 0.5], ["Br", "8g", 0, 0.5, 0.0937]]}}, "values": {"formation_energy_eV_per_atom": -1.487, "energy_above_hull_meV_per_atom": 18, "cohesive_energy_eV_per_atom": 3.06, "band_gap_eV": 2.25, "gap_is_direct": true, "least_direct_gap_eV": 2.25, "density_g_per_cm3": 4.65, "volume_Å3_per_atom": 43.65, "magnetic_order": "none", "formation_energy_with_spin_orbit_eV_per_atom": -1.44, "band_gap_with_spin_orbit_eV": 1.3, "least_direct_gap_with_spin_orbit_eV": 1.3, "dimensions_of_bonding": 3, "is_polar": false, "nearest_neighbours_Å": {"Pb–Br": 2.94, "Pb–I": 3.16, "Cs–I": 3.79, "Cs–Br": 3.85}, "neighbours": {"Cs1": "12 Br (8 at 4.05 and 4 at 4.15 Å) [CsBr₁₂ cuboctahedron]", "Cs2": "5 I (1 at 3.79 and 4 at 4.23 Å) and 4 Br at 3.85 Å", "Pb": "5 Br (4 at 2.94 and 1 at 2.98 Å) and 1 I at 3.16 Å [PbBr₅I octahedron, angles 86 to 94°]", "I": "1 Pb at 3.16 Å and 5 Cs (1 at 3.79 and 4 at 4.23 Å)", "Br1": "2 Pb at 2.98 Å (180° apart) and 4 Cs at 4.15 Å", "Br2": "2 Pb at 2.94 Å (173° apart) and 4 Cs (2 at 3.85 and 2 at 4.05 Å)"}, "lowest_mixture_of_other_formulas": [{"formula": "CsPbBr3", "space_group": "Pnma", "share_of_atoms": 0.417, "formation_energy_eV_per_atom": -1.491, "structure_is_from": "the Materials Project"}, {"formula": "Cs4PbBr6", "space_group": "R-3c", "share_of_atoms": 0.306, "formation_energy_eV_per_atom": -1.802, "structure_is_from": "the Materials Project"}, {"formula": "CsPbI3", "space_group": "Pnma", "share_of_atoms": 0.278, "formation_energy_eV_per_atom": -1.196, "structure_is_from": "the Materials Project"}], "energy_above_that_mixture_meV_per_atom": 18}, "notes_on_the_results": {"notes": ["Through its 1 I and 5 Br, Pb shares corners with 5 Pb (Pb–Br–Pb 173 to 180°). That count leaves out Cs.", "No moments survive from a start with parallel spins.", "The band gap is direct, at the zone-boundary point k = (0.5, 0.5, 0). Here k is in the reciprocal axes of the conventional cell."], "on_the_method": {"known_error": "On compounds with a large volume per atom in our tests, it missed measured formation enthalpies by 0.06 eV per atom and volumes by 1.7% on average. Its competing phases and elements may have used any of our builds. Put on one zero, their energies agreed within 0.13 meV per atom in nine of ten, but about one magnetic run in fifty ended in another state."}}, "run_times": {"relaxation_and_ground_state": ["The learned potential PET-MAD, first guess at the structure, which DFT may not use (12 atoms): 9 s on 4 vCPUs (AMD EPYC).", "r²SCAN+rVV10 single point, 2 runs (12 atoms, 25 k-points): 12 s and 17 s (spin-polarised) on 4 vCPUs (AMD EPYC).", "r²SCAN+rVV10 relaxation (12 atoms, 25 k-points, 7 steps): 61 s on 4 vCPUs (Intel Xeon).", "r²SCAN+rVV10 relaxation (12 atoms, 100 k-points, 2 steps): 6 s on 16 vCPUs (Intel Xeon).", "r²SCAN+rVV10 single point with band energies (12 atoms, 25 k-points, bands at 26 k-points): 7 s on 16 vCPUs (Intel Xeon).", "r²SCAN+rVV10 single point with band energies (12 atoms, 25 k-points, bands at 8 k-points): 11 s on 4 vCPUs (Intel Xeon).", "r²SCAN+rVV10+SOC single point with band energies, 2 runs (12 atoms, 25 k-points): 9 s (bands at 8 k-points) and 28 s (with a search for the band edges over many further k-points) on 16 vCPUs (Intel Xeon).", "Together these used 21 vCPU-minutes."]}}